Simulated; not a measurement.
{"series": "Ru(C2H5)Cl3* → RuCl3* + C2H5*, on the clean faces of conductors", "what_changes": "the face", "about": "These values are gathered from the members' own records, and the series may have further members that aren't given here. A pair of members is compared in the methods that have both. The methods disagree on it if two put it in opposite orders, each by more than any stated margin, and it's otherwise too close to tell if one is within that margin. Signs are counted likewise. A percentage is null where the mean size is within the margin. Agreement between methods doesn't show that they're right.", "quantities": [{"quantity": "the reaction's energy, in eV", "methods_and_checks": ["Plane-wave PAW DFT. rev-vdW-DF2 made the structures and vibrations, from starts that learned potentials proposed, and r²SCAN+rVV10, optB88-vdW and RPBE are single points on those structures. optB88-vdW is close kin to rev-vdW-DF2, so their agreement shows little, and RPBE has no dispersion, so it binds large fragments too weakly. A star marks what is adsorbed. Each fragment is alone in its cell on a clean face, where a film that grows is crowded and rough. Energies are electronic, with no zero-point energy unless they say so. Against 9 binding energies of H, O and small molecules on Ru, Rh and Ir, derived from measurements, the mean absolute error was 0.33 eV (29% of the mean size) in rev-vdW-DF2, 0.49 (43%) in r²SCAN+rVV10, 0.33 (29%) in optB88-vdW and 0.29 (25%) in RPBE. In rev-vdW-DF2, all of them were too strong. RPBE's error is mostly that of NH₃ and two alkanes, which it binds too weakly or not at all. In rev-vdW-DF2, 7 differences between them of over 0.2 eV (0.61 on average) were 25% off, and 100% had the right sign. So rev-vdW-DF2 missed our pass mark (0.2 eV and 25%, with differences under 50% off and 85% right in sign). Trends between faces are barely tested. No measured case had a halogen, a precursor or a large ligand, or was on Mo or a compound. In all 26 whole reactions that were checked against tabulated enthalpies (of metal halides, carbonyls and RuO₄), all four methods put the way from the gaseous precursor to the film too far uphill, by a mean 1.6 to 1.9 eV a molecule (47% to 57% of the mean size). Their spread doesn't show this error, and how it's shared among the steps is unknown."], "members": [{"member": "Ru(0001)", "rev-vdW-DF2": 0.24, "r²SCAN+rVV10": 0.33, "optB88-vdW": 0.29, "RPBE": 0.29}, {"member": "RuAl(100)", "note": "RuCl3* is 0.34 eV higher in rev-vdW-DF2 in the lowest pose found with no bond past the usual limit.", "rev-vdW-DF2": 0.41, "r²SCAN+rVV10": 0.76, "optB88-vdW": 0.3, "RPBE": 0.06}, {"member": "RuAl(110)", "rev-vdW-DF2": 0.34, "r²SCAN+rVV10": 0.28, "optB88-vdW": 0.49, "RPBE": 0.52}], "agreement": {"margin": 0.05, "all methods but RPBE": {"on_each_member's_sign": {"agree": 3, "disagree": 0}, "on_each_pair's_order": {"agree": 0, "disagree": 1, "too_close_to_tell": 2}}, "all methods": {"on_each_member's_sign": {"agree": 3, "disagree": 0}, "on_each_pair's_order": {"agree": 0, "disagree": 2, "too_close_to_tell": 1}}, "r²SCAN+rVV10 against rev-vdW-DF2": {"on_each_member's_sign": {"agree": 3, "disagree": 0}, "on_each_pair's_order": {"agree": 2, "disagree": 0, "too_close_to_tell": 1}, "mean_difference": 0.127, "mean_absolute_difference_as_percent_of_the_mean_size": 50.5, "mean_absolute_difference_in_changes_between_members_as_percent_of_their_mean_size": 241.2}, "optB88-vdW against rev-vdW-DF2": {"on_each_member's_sign": {"agree": 3, "disagree": 0}, "on_each_pair's_order": {"agree": 1, "disagree": 1, "too_close_to_tell": 1}, "mean_difference": 0.03, "mean_absolute_difference_as_percent_of_the_mean_size": 31.3, "mean_absolute_difference_in_changes_between_members_as_percent_of_their_mean_size": 152.9}, "RPBE against rev-vdW-DF2": {"on_each_member's_sign": {"agree": 3, "disagree": 0}, "on_each_pair's_order": {"agree": 1, "disagree": 2}, "mean_difference": -0.04, "mean_absolute_difference_as_percent_of_the_mean_size": 58.6, "mean_absolute_difference_in_changes_between_members_as_percent_of_their_mean_size": 311.8}}}, {"quantity": "the barrier, as the rise from the reactants to the highest of them, the top and the products, in eV", "methods_and_checks": ["Plane-wave PAW DFT. rev-vdW-DF2 made the structures and vibrations, from starts that learned potentials proposed, and r²SCAN+rVV10, optB88-vdW and RPBE are single points on those structures. optB88-vdW is close kin to rev-vdW-DF2, so their agreement shows little, and RPBE has no dispersion, so it binds large fragments too weakly. A star marks what is adsorbed. Each fragment is alone in its cell on a clean face, where a film that grows is crowded and rough. Energies are electronic, with no zero-point energy unless they say so. Against 15 barriers of small molecules on Ru, Rh, Ir and NiAl, derived from measurements (three are those of functionals that match molecular beams, one of them RPBE), the mean absolute error was 0.41 eV (46% of the mean size) in rev-vdW-DF2, 0.50 (55%) in r²SCAN+rVV10, 0.35 (39%) in optB88-vdW and 0.16 (18%) in RPBE. On average rev-vdW-DF2 put the 7 from the gas 0.56 eV (77%) too low, the 5 splittings on the surface 0.29 eV (31%) too low and the 3 recombinations 0.28 eV (22%) too high. In rev-vdW-DF2, 29 differences between them of over 0.2 eV (0.87 on average) were 58% off, and 86% had the right sign. So rev-vdW-DF2 missed our pass mark (0.2 eV and 25%, with differences under 50% off and 85% right in sign). RPBE met it. Trends between faces are barely tested. No measured case had a halogen, a precursor or a large ligand, or was on Mo or a silicide. In all 26 whole reactions that were checked against tabulated enthalpies (of metal halides, carbonyls and RuO₄), all four methods put the way from the gaseous precursor to the film too far uphill, by a mean 1.6 to 1.9 eV a molecule (47% to 57% of the mean size). Their spread doesn't show this error, and how it's shared among the steps is unknown."], "members": [{"member": "Ru(0001)", "note": "Further bonds part past its top.", "rev-vdW-DF2": 0.56, "r²SCAN+rVV10": 0.56, "optB88-vdW": 0.57, "RPBE": 0.8}, {"member": "RuAl(100)", "note": "RuCl3* is 0.34 eV higher in rev-vdW-DF2 in the lowest pose found with no bond past the usual limit.", "r²SCAN+rVV10": 1.76, "optB88-vdW": 1.35, "RPBE": 1.27}, {"member": "RuAl(110)", "note": "Further bonds part past its top.", "rev-vdW-DF2": 0.61, "r²SCAN+rVV10": 0.6, "optB88-vdW": 0.65, "RPBE": 0.71}]}]}